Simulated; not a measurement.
{"formula": "Y3MgIn2", "space_group": "Cmmm", "property": "electron–phonon coupling and superconductivity", "method": {"name": "Harmonic phonons and their coupling to the electrons by linear response in r²SCAN, without spin–orbit coupling, and then the isotropic Eliashberg equations, with an assumed μ* of 0.13, the conventional value (arXiv:cond-mat/9604124), which we take at the phonons' root mean square energy", "program": "dft", "known_error": "In our tests on 39 superconductors it gave 0.3 to 5.5 times the measured transition temperature, and typically 1.3 times, on 20 its λ was typically 1.5 times the value inferred from experiment, and a few metals that hardly superconduct, or don't, got transitions of up to 12 K."}, "notes": ["The mesh of phonons stands for a supercell 11 Å wide. The electrons' smearing of 0.4 eV, with which the phonons were calculated, can hide a weak charge-density wave. For the sums over the Fermi surface, the phonons and their coupling were interpolated onto a much denser mesh.", "A transition temperature of zero means that none was found down to 0.1 K."], "caution": "Some of these results are doubtful; see the notes after them.", "values": {"electron_phonon_coupling_lambda": 0.22, "lambda_by_the_element_that_moves": {"Y": 0.11, "Mg": 0.02, "In": 0.08}, "three_lowest_branches_share_of_lambda_percent": 26, "most_strongly_coupled_share_of_the_zone_that_gives_half_of_lambda_percent": 42, "superconducting_temperature_K": 0.0, "superconducting_temperature_at_other_mu_star_K": {"0.10": 0, "0.16": 0}, "superconducting_temperature_anisotropic_K": 0.0, "sommerfeld_coefficient_with_phonon_enhancement_mJ_per_K2_per_mol_of_formula_units": 9.8, "states_of_both_spins_at_fermi_level_per_eV_per_atom": 0.57, "plasma_energy_eV": 3.0, "root_mean_square_fermi_speed_1e6_m_per_s": 0.41, "coupling_weighted_logarithmic_mean_phonon_energy_meV": 12, "coupling_weighted_root_mean_square_phonon_energy_meV": 15, "lambda_times_mean_square_phonon_energy_meV2": 47, "phonon_energy_below_which_half_of_lambda_lies_meV": 12, "highest_phonon_energy_meV": 31}, "structure": {"cell": {"a": 5.272, "b": 15.928, "c": 3.81}, "sites": [["Y", "2a", 0, 0, 0], ["Y", "4i", 0, 0.3297, 0], ["Mg", "2c", 0.5, 0, 0.5], ["In", "4j", 0, 0.159, 0.5]], "relaxed_in": "r²SCAN", "starting_structure": "a calculated one from the Alexandria database"}, "ground_state": {"method": "r²SCAN", "program": "dft", "energy_above_hull_meV_per_atom": 26, "magnetic_order": "none"}, "notes_on_the_results": {"notes": ["With an eighth of the points on the mesh for the Fermi surface, λ comes out within 1%. The full mesh's density of states is within 3% of the converged one. The phonons' own mesh wasn't refined. The phonons were calculated directly at none of the wavevectors that would double the primitive cell, so an instability there could be missed."]}, "run_times": {"this_property": ["r²SCAN single point, 2 runs (6 atoms): 7 s (60 k-points) and 21 s (560 k-points) on 4 vCPUs (Intel Xeon).", "r²SCAN relaxation (6 atoms, 240 k-points, 2 steps): 15 s on 4 vCPUs (Intel Xeon).", "r²SCAN DFPT electron–phonon coupling with its ground state, Boltzmann resistivity and Eliashberg equations (6 atoms, 243 k-points, 9-point q-mesh, 4,608-point fine k- and q-mesh): 38 min on 60 vCPUs (Intel Xeon).", "Together these used 38 vCPU-hours."]}}